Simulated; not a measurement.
{"formula": "Hf2ON2", "space_group": "C2/c", "property": "band gap", "method": {"name": "HSE06, without phonons or spin–orbit coupling, but for the values that name the coupling", "program": "dft", "known_error": "In our tests on 150 semiconductors to which it gave 1 to 4 eV, HSE06 missed the measured gap by 0.3 eV on average, and was up to about 1 eV too narrow in ionic ones."}, "notes": ["HSE06's band edges were sought on its k-mesh, at points where the ground state's bands lie at or near their edges, and where its own levels pointed to a narrower gap. So a place that symmetry doesn't fix is usually taken from those bands, and is only rough.", "The change that spin–orbit coupling makes to the gap is from HSE06 made self-consistent with it.", "Coordinates of k are in the reciprocal axes of the conventional cell."], "values": {"band_gap_eV": 3.37, "gap_type": "indirect", "valence_top_at": "near k = (0, 0.4, 0)", "conduction_bottom_at": "near k = (0, 0.65, 0)", "least_direct_gap_eV": 3.52, "least_direct_gap_at": "near k = (0, 0.54, 0)", "band_gap_with_spin_orbit_eV": 3.37, "least_direct_gap_with_spin_orbit_eV": 3.51}, "structure": {"cell": {"a": 9.471, "b": 5.442, "c": 14.57, "beta": 90.12}, "sites": [["Hf", "8f", 0.0016, 0.0052, 0.1427], ["Hf", "8f", 0.1761, 0.4987, 0.4759], ["Hf", "8f", 0.1772, 0.4952, 0.6902], ["O", "4e", 0, 0.6942, 0.25], ["O", "8f", 0.0109, 0.3484, 0.0821], ["N", "8f", 0.1478, 0.1492, 0.2485], ["N", "8f", 0.1613, 0.2031, 0.5821], ["N", "8f", 0.1867, 0.151, 0.9151]], "relaxed_in": "r²SCAN", "starting_structure": "a calculated one from the Materials Project"}, "ground_state": {"method": "r²SCAN", "program": "dft", "energy_above_hull_meV_per_atom": 76, "band_gap_eV": 2.61, "band_gap_with_spin_orbit_eV": 2.61, "magnetic_order": "none"}, "notes_on_the_results": {"notes": ["At their nearest, the two edges' k-points lie 0.28 Å⁻¹ apart.", "The remaining notes are on the crystal's structure and ground state.", "The crystal lies 76 meV per atom above another structure of this formula, one from the Materials Project in space group P1."]}, "run_times": {"this_property": ["HSE06 single point with band energies, 2 runs (30 atoms): 45 s (9 k-points, bands at 3 k-points) and 2.7 min (30 k-points, bands at 7 k-points) on 16 vCPUs (Intel Xeon).", "HSE06+SOC single point with band energies (30 atoms, 9 k-points, bands at 3 k-points): 3.9 min on 32 vCPUs (Intel Xeon).", "Together these used 3.0 vCPU-hours."]}}